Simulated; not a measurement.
{"formula": "TaPd6Au", "space_group": "P4/mmm", "property": "Mössbauer parameters", "of": {"nucleus": "197Au"}, "method": {"name": "r²SCAN", "program": "dft", "known_error": "Those of linear gold(I) were 11 to 38% too small, and those of square-planar gold(III) up to 1.9 mm/s off, most of all where the measured one is near zero."}, "notes": ["Spin–orbit coupling is left out, which can move the gradients at and beside Ta and Au. In our tests it moved some heavy elements' by next to nothing, and Bi's in Bi₂Se₃ by over half."], "values": {"sites": {"Au": {"isomer_shift_mm_per_s": null, "quadrupole_splitting_mm_per_s": 0.44, "Vzz_1e21_V_per_m2": 4.19, "asymmetry": 0, "Vzz_axis": "along c"}}}, "structure": {"cell": {"a": 3.94, "c": 7.938}, "sites": [["Ta", "1a", 0, 0, 0], ["Pd", "1c", 0.5, 0.5, 0], ["Pd", "1d", 0.5, 0.5, 0.5], ["Pd", "4i", 0, 0.5, 0.2381], ["Au", "1b", 0, 0, 0.5]], "relaxed_in": "r²SCAN", "starting_structure": "a calculated one from the Alexandria database"}, "ground_state": {"method": "r²SCAN", "program": "dft", "energy_above_hull_meV_per_atom": 0, "magnetic_order": "none"}, "notes_on_the_results": {"notes": ["The parameters are for atoms at rest. Velocities are for the γ ray of 77.3 keV. The splitting has the sign of eQVzz, for the ground level's tabulated quadrupole moment Q of +547 mb (Stone, IAEA, INDC(NDS)-0833, 2021).", "At Au the isomer shift comes out as +1.93 mm/s.", "By Löwdin's projections in the DFT code, Au's d orbitals hold 9.72 electrons, and dxy + dx²−y² − (dxz + dyz)/2 − dz² is −0.01, with z along the axis of Vzz. These counts move charge from anions to cations, so they compare only between sites with like neighbours, and to about 0.03 electron. A positive imbalance makes Vzz more positive, but uneven p orbitals, which aren't counted, often outweigh it.", "The isomer shift is against a source in Pt, from the density at the nucleus by a straight line that is fitted to the measured shifts of 12 sites. It misses those by nearly a fifth of their range, so the shift isn't given as a value."]}, "run_times": {"this_property": ["r²SCAN single point with electric field gradients (8 atoms, 3,150 k-points): 2.1 min on 4 vCPUs (Intel Xeon).", "r²SCAN single point with electric field gradients on a coarser k-mesh as a check (8 atoms, 1,536 k-points): 94 s on 4 vCPUs (Intel Xeon).", "r²SCAN single point (8 atoms, 810 k-points): 26 s on 4 vCPUs (AMD EPYC).", "Together these used 17 vCPU-minutes."]}}